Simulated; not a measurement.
{"formula": "C4H6N4O4", "space_group": "P-1", "property": "orbital make-up of the electronic states", "method": {"name": "r²SCAN+rVV10, with Löwdin's projections of the states", "program": "our DFT code", "known_error": "In our tests on 61 crystals, our DFT code and VASP agreed within 0.05 eV on a centre and 1 point on a share nine times in ten, but another choice of orbitals often changes a share by 10 to 60% of itself, and typically moves a centre by 0.1 eV, or by 0.3 for an early metal's d and 0.7 for a metal's p."}, "notes": ["Our DFT code projects the states on free atoms' orbitals, made orthogonal by Löwdin's method, and our own script averages over energy, so counts and shares are approximate.", "A shell's centre is the mean energy of the middle 80% of its filled states, over all its element's atoms, and its marks are the means around their 10% and 90% points. Its count includes its share of the bonds, so a formally empty shell has one too.", "What a shell has below the lowest energy that is counted, as in the 2s bands of N, O and F, is left out, so its count can be short.", "Energies are from the valence-band top, and states are counted down to −12 eV. A shell may have gaps between its marks, so its centre is a mean and needn't be a level. Weight in a distant band can pull a mark far out, and the centre too.", "The shares of the highest filled and the lowest empty state are means over any states that are degenerate with them. Those within 0.3 eV can differ, since a flatter band nearby can outweigh that state.", "The rest of the states lies in shells that aren't named, such as most elements' outer s, or in no orbital, as between the atoms."], "caution": "The crystal's structure or ground state is in some doubt; see the notes after the results.", "values": {"filled_shells": {"C 2p": {"electrons_per_atom": 1.8, "centre_eV": -6.73, "lower_mark_eV": -10.0, "upper_mark_eV": -2.0}, "H 1s": {"electrons_per_atom": 0.4, "centre_eV": -8.35, "lower_mark_eV": -9.3, "upper_mark_eV": -6.9}, "O 2p": {"electrons_per_atom": 4.5, "centre_eV": -4.37, "lower_mark_eV": -7.9, "upper_mark_eV": -1.3}, "N 2p": {"electrons_per_atom": 3.3, "centre_eV": -6.5, "lower_mark_eV": -9.1, "upper_mark_eV": -2.2}}, "shares_within_0.3_eV_of_the_valence_band_top_percent": {"O 2p": 55, "N 2p": 29, "C 2p": 4, "H 1s": 1, "the rest": 11}, "shares_within_0.3_eV_of_the_conduction_band_bottom_percent": {"O 2p": 37, "N 2p": 36, "C 2p": 24, "the rest": 3}, "shares_of_the_highest_filled_state_percent": {"O 2p": 55, "N 2p": 30, "C 2p": 4, "the rest": 11}, "shares_of_the_lowest_empty_state_percent": {"N 2p": 37, "O 2p": 37, "C 2p": 23, "the rest": 3}}, "structure": {"cell": {"a": 4.726, "b": 7.287, "c": 9.61, "alpha": 102.34, "beta": 93.91, "gamma": 106.35}, "sites": [["C", "2i", -0.0021, 0.3806, 0.1766], ["C", "2i", 0.0097, 0.7427, 0.7228], ["C", "2i", 0.1438, 0.108, 0.2549], ["C", "2i", 0.3033, 0.2091, 0.0391], ["H", "2i", 0.1551, 0.42, 0.9827], ["H", "2i", 0.237, 0.126, 0.5834], ["H", "2i", 0.3576, 0.3433, 0.6992], ["H", "2i", 0.396, 0.9877, 0.114], ["H", "2i", 0.4254, 0.8087, 0.3248], ["H", "2i", 0.5159, 0.3068, 0.5456], ["O", "2i", 0.1284, 0.4911, 0.819], ["O", "2i", 0.1521, 0.9939, 0.3318], ["O", "2i", 0.3089, 0.6184, 0.5862], ["O", "2i", 0.4368, 0.1895, 0.9334], ["N", "2i", 0.164, 0.7407, 0.6101], ["N", "2i", 0.1592, 0.3476, 0.0641], ["N", "2i", 0.2887, 0.0945, 0.1345], ["N", "2i", 0.4231, 0.2429, 0.6271]], "relaxed_in": "r²SCAN+rVV10", "starting_structure": "a measured one from the Crystallography Open Database"}, "ground_state": {"method": "r²SCAN+rVV10", "program": "our DFT code", "energy_above_hull_meV_per_atom": 169, "magnetic_order": "none"}, "notes_on_the_results": {"notes": ["The remaining notes are on the crystal's structure and ground state.", "Another structure of this formula, in space group R-3, made of separate C₂HO₄ and C₂H₅N₄ groups, lies 32 meV per atom below the crystal.", "In our tests on crystals of molecules, so narrow a gap in r²SCAN+rVV10 was typically 25 to 40% narrower than HSE06's, which may itself be too narrow."]}, "run_times": {"this_property": ["Our DFT code, r²SCAN+rVV10 single point with density of states (36 atoms, 72 k-points, 624-point k-mesh for the density of states): 72 s on 16 vCPUs (AMD EPYC)."]}}